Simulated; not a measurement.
{"material": "AlN with La on 8.33% of the cation sites, with the dopants filling whole columns along c, stress-free", "wanted": "its permittivity, stiffness and piezoelectric constants", "series": ["AlN with 4 La on cation sites, in a cell of 48 formula units, stress-free: the dopants' arrangement changes", "AlN with 4 X on cation sites, in a cell of 48 formula units, with the dopants filling whole columns along c, stress-free: the element X changes", "AlN with n La on cation sites, in a cell of 48 formula units, with the dopants filling whole columns along c, stress-free: the number n changes"], "method": "Plane-wave PAW DFT in our DFT code, at 0 K, in a neutral periodic cell of 48 formula units, Al44La4N48, with a smooth cutoff centred at 570 eV (510 in HSE06). Structures were searched with the learned potential PET-MAD, and relaxed on the forces of r²SCAN+rVV10. The cell's a and c are relaxed, and it keeps its hexagonal shape. Values in r²SCAN, PBEsol, LDA and HSE06 are each relaxed again in that functional, on its own lattice. Gaps are between the last filled and the first empty level on four k-points that include Γ, after a search for lower electronic states. Optical permittivities and Born charges are by perturbation theory, on k-points that our DFT code refines. The ions' harmonic response, the stiffness and the Berry phases are by finite differences on the k-point (¼, ¼, ¼), and in HSE06 on those four points.", "definitions": "Permittivities are relative and at fixed strain, stiffnesses are at fixed field, and piezoelectric constants are the proper ones. All are those of one domain, with no part from moving walls, hopping defects or a change of phase. Axis 3 is c, from a cation to the anion that it bonds along c, and the tensors are averaged about it. d33f = e33/C33 and e31f = e31 − e33·C13/C33 are a clamped film's, kt² = e33²/(e33² + ε₀·ε33·C33), and the sound speed is the longitudinal one at open circuit. The effective polar frequency is that at which one vibration with all the Born charges' strength would give the ions' part of the permittivity. The shifts are means along axis 3, for a field or a strain along it, and linearity is tested only there. Coordinations are Hoppe's effective ones.", "known_errors": ["Mean errors of r²SCAN+rVV10 against measurements at room temperature, with marks that were set beforehand: undoped wurtzites' stiffness, 5% on 15 values (mark 10%); undoped wurtzites' piezoelectric constants, 17% on 6 values (mark 20%); undoped wurtzites' static permittivity, 8% on 5 values (mark 15%); AlScN's stiffness, 5% on 14 values (mark 10%) and 8% on 6 changes with doping (mark 50%); AlScN's piezoelectric constants e, 10% on 11 values (mark 20%) and 22% on 2 changes with doping (mark 50%); AlScN's piezoelectric constants d, 13% on 7 values (mark 30%); d33 in wurtzite alloys other than AlScN, 57% on 4 values (mark 30%), which misses; their gain in d33, 37% on 6 changes with doping (mark 50%); AlN alloys' coupling, 36% on 7 values (mark 30%) and 65% on 2 changes with doping (mark 50%), which misses; AlN alloys' sound speed, 6% on 5 values (mark 7%) and 20% on 3 changes with doping (mark 50%); AlN alloys' static permittivity, 19% on 8 values (mark 20%); wurtzites' optical permittivity, 12% on 11 values (mark 10%) and 37% on 5 changes with doping (mark 50%), which misses.", "For AlN and its alloys alone, the sizes were off by these amounts: static permittivity −35 to +15% (9 values); constants e −13 to +24% (14 values); constants d −22 to +28% (9 values); coupling −4 to +94% (7 values); stiffness −16 to +14% (19 values); optical permittivity −6 to −3% (3 values).", "Most alloys' measured values are films' or resonators', and laboratories differ by up to about half, so that error may not all be the method's. Strained films, GaN's piezoelectric constants and hosts other than AlN, GaN and ZnO weren't checked against measurements.", "Against denser k-meshes, in three alloys, the semilocal permittivities, stiffnesses and e33 moved by 0.2% at most, and the shears' e by under 2%.", "In 8 polar cells VASP, along our DFT code's patterns of shifts, differed on average by 12.6% in the ions' part of ε33, 1.2% in e33 and 0.3% in C33.", "In 12 nitride alloys, the standard deviation between two or three quasi-random arrangements was 0 to 8% in e33, 1 to 12% in d33f and 0 to 5% in ε33."], "phases": {"wurtzite": {"static_permittivity_33": {"r²SCAN+rVV10": 10.28, "r²SCAN": 10.33, "PBEsol": 11.02, "LDA": 10.75, "HSE06": 10.17}, "static_permittivity_11": {"r²SCAN+rVV10": 9.58, "r²SCAN": 9.6, "PBEsol": 10.17, "LDA": 9.97, "HSE06": 9.42}, "optical_permittivity_33": {"r²SCAN+rVV10": 4.74, "r²SCAN": 4.73, "PBEsol": 5.18, "LDA": 5.09, "HSE06": 4.6}, "optical_permittivity_11": {"r²SCAN+rVV10": 4.68, "r²SCAN": 4.66, "PBEsol": 5.11, "LDA": 5.02, "HSE06": 4.54}, "e33_C_per_m2": {"r²SCAN+rVV10": 1.03, "r²SCAN": 0.99, "PBEsol": 1.14, "LDA": 1.18, "HSE06": 1.06}, "e31_C_per_m2": {"r²SCAN+rVV10": -0.5, "r²SCAN": -0.48, "PBEsol": -0.55, "LDA": -0.57, "HSE06": -0.51}, "e15_C_per_m2": {"r²SCAN+rVV10": -0.49, "r²SCAN": -0.47, "PBEsol": -0.51, "LDA": -0.55, "HSE06": -0.48}, "d33_pm_per_V": {"r²SCAN+rVV10": 3.5, "r²SCAN": 3.4, "PBEsol": 4.3, "LDA": 4.2, "HSE06": 3.7}, "d31_pm_per_V": {"r²SCAN+rVV10": -1.7, "r²SCAN": -1.7, "PBEsol": -2.1, "LDA": -2.1, "HSE06": -1.8}, "d15_pm_per_V": {"r²SCAN+rVV10": -5.1, "r²SCAN": -4.8, "PBEsol": -5.8, "LDA": -5.9, "HSE06": -4.9}, "d33f_pm_per_V": {"r²SCAN+rVV10": 2.64, "r²SCAN": 2.55, "PBEsol": 3.16, "LDA": 3.11, "HSE06": 2.74}, "e31f_C_per_m2": {"r²SCAN+rVV10": -0.76, "r²SCAN": -0.72, "PBEsol": -0.86, "LDA": -0.89, "HSE06": -0.78}, "thickness_coupling_kt2_percent": {"r²SCAN+rVV10": 2.9, "r²SCAN": 2.7, "PBEsol": 3.6, "LDA": 3.7, "HSE06": 3.1}, "C33_GPa": {"r²SCAN+rVV10": 392, "r²SCAN": 389, "PBEsol": 361, "LDA": 380, "HSE06": 388}, "C11_GPa": {"r²SCAN+rVV10": 344, "r²SCAN": 343, "PBEsol": 320, "LDA": 335, "HSE06": 344}, "C12_GPa": {"r²SCAN+rVV10": 138, "r²SCAN": 135, "PBEsol": 134, "LDA": 141, "HSE06": 137}, "C13_GPa": {"r²SCAN+rVV10": 97, "r²SCAN": 95, "PBEsol": 97, "LDA": 102, "HSE06": 99}, "C44_GPa": {"r²SCAN+rVV10": 97, "r²SCAN": 98, "PBEsol": 89, "LDA": 92, "HSE06": 98}, "sound_speed_along_c_km_per_s": {"r²SCAN+rVV10": 10.35, "r²SCAN": 10.32, "PBEsol": 9.99, "LDA": 10.14, "HSE06": 10.3}, "gap_eV": {"r²SCAN+rVV10": 3.76, "r²SCAN": 3.78, "PBEsol": 3.11, "LDA": 3.27, "HSE06": 4.58}, "lattice_constants_A": {"r²SCAN+rVV10": [3.168, 5.101], "r²SCAN": [3.173, 5.108], "PBEsol": [3.175, 5.104], "LDA": [3.15, 5.066], "HSE06": [3.17, 5.094]}, "what_explains_them_in_r²SCAN+rVV10": {"c_over_a": 1.61, "mean_u": 0.3802, "least_and_most_buckling_of_a_column_A": [0.12, 0.77], "volume_per_cation_site_A3": 22.17, "density_g_per_cm3": 3.769, "by_element": {"Al": {"coordination": 4.0, "bond_A": 1.901, "bader_charge_e": 2.49, "born_charge_11_33_e": [2.57, 2.64], "shift_against_N_pm_per_MV_per_cm": 0.22, "shift_against_N_pm_per_percent_of_strain": 0.75}, "La": {"coordination": 4.6, "bond_A": 2.375, "bader_charge_e": 1.84, "born_charge_11_33_e": [3.88, 4.21], "shift_against_N_pm_per_MV_per_cm": 0.4, "shift_against_N_pm_per_percent_of_strain": 1.21}, "N": {"coordination": 3.7, "bond_A": 1.903, "bader_charge_e": -2.44, "born_charge_11_33_e": [-2.68, -2.77]}}, "largest_shear_stress_that_the_held_shape_leaves_GPa": 0.2, "effective_polar_frequency_11_33_per_cm": [583, 566], "ions'_part_of_the_permittivity_33": {"linear": 5.53, "between fields of ±1 MV/cm": 5.53}, "with_the_ions_clamped": {"e33_C_per_m2": -0.54, "C33_GPa": 461}, "ions'_part_of_e33_C_per_m2": {"linear": 1.57, "between strains of ±0.5%": 1.57}}}}, "changes": {"from": "AlN with La on 8.33% of the cation sites, stress-free", "the wurtzite phase's static permittivity along c": {"r²SCAN+rVV10": -1.05, "r²SCAN": -1.02, "PBEsol": -1.09, "LDA": -1.1, "HSE06": -1.01, "methods_agree_on_the_sign": "yes"}, "the wurtzite phase's e33, in C/m²": {"r²SCAN+rVV10": -0.47, "r²SCAN": -0.46, "PBEsol": -0.47, "LDA": -0.5, "HSE06": -0.46, "methods_agree_on_the_sign": "yes"}, "the wurtzite phase's d33 with its plane clamped, in pm/V": {"r²SCAN+rVV10": -1.82, "r²SCAN": -1.76, "PBEsol": -2.03, "LDA": -2.04, "HSE06": -1.79, "methods_agree_on_the_sign": "yes"}, "the wurtzite phase's thickness coupling kt², in %": {"r²SCAN+rVV10": -3.4, "r²SCAN": -3.2, "PBEsol": -3.6, "LDA": -3.9, "HSE06": -3.4, "methods_agree_on_the_sign": "yes"}, "the wurtzite phase's C33, in GPa": {"r²SCAN+rVV10": 55, "r²SCAN": 53, "PBEsol": 51, "LDA": 55, "HSE06": 53, "methods_agree_on_the_sign": "yes"}}, "r²SCAN+rVV10_structure_of_the_wurtzite_phase": {"cell_A": [[9.504, 0.0, 0.0], [0.0, 10.974, 0.0], [0.0, 0.0, 10.201]], "fractional_positions": {"Al": "0.9954 0.9996 0.9991; 0.1630 0.2627 0.9988; 0.0049 0.1674 0.2481; 0.1652 0.4215 0.2483; 0.9954 0.9996 0.4991; 0.1630 0.2627 0.4988; 0.0049 0.1674 0.7481; 0.1652 0.4215 0.7483; 0.9951 0.4993 0.9981; 0.1590 0.7411 0.9984; 0.0046 0.6670 0.2491; 0.1570 0.9112 0.2551; 0.9951 0.4993 0.4981; 0.1590 0.7411 0.4984; 0.0046 0.6670 0.7491; 0.1570 0.9112 0.7551; 0.5029 0.2592 0.9986; 0.3284 0.1783 0.2562; 0.4971 0.4075 0.2486; 0.5029 0.2592 0.4986; 0.3284 0.1783 0.7562; 0.4971 0.4075 0.7486; 0.3342 0.5013 0.9961; 0.4987 0.7460 0.0029; 0.3250 0.6694 0.2462; 0.5013 0.9207 0.2529; 0.3342 0.5013 0.4961; 0.4987 0.7460 0.5029; 0.3250 0.6694 0.7462; 0.5013 0.9207 0.7529; 0.6750 0.9973 0.9961; 0.8348 0.2452 0.9983; 0.6657 0.1654 0.2461; 0.8370 0.4039 0.2488; 0.6750 0.9973 0.4961; 0.8348 0.2452 0.4983; 0.6658 0.1654 0.7461; 0.8370 0.4039 0.7488; 0.6715 0.4883 0.0062; 0.8430 0.7555 0.0051; 0.8410 0.9256 0.2484; 0.6715 0.4883 0.5062; 0.8430 0.7555 0.5050; 0.8410 0.9256 0.7484", "La": "0.3354 0.0003 0.0022; 0.3354 0.0003 0.5022; 0.6647 0.6663 0.2522; 0.6647 0.6663 0.7522", "N": "0.0056 0.0060 0.1863; 0.1643 0.2567 0.1872; 0.0044 0.1664 0.4379; 0.1629 0.4257 0.4374; 0.0056 0.0060 0.6863; 0.1643 0.2567 0.6872; 0.0044 0.1664 0.9379; 0.1629 0.4257 0.9374; 0.9955 0.5002 0.1879; 0.1644 0.7475 0.1858; 0.9943 0.6607 0.4362; 0.1359 0.8980 0.4354; 0.9955 0.5002 0.6879; 0.1644 0.7475 0.6858; 0.9943 0.6607 0.9362; 0.1359 0.8980 0.9354; 0.3270 0.0064 0.2406; 0.4969 0.2439 0.1860; 0.3320 0.2036 0.4355; 0.5030 0.4227 0.4360; 0.3270 0.0064 0.7406; 0.4969 0.2439 0.6860; 0.3320 0.2036 0.9355; 0.5030 0.4227 0.9360; 0.3357 0.5011 0.1872; 0.4645 0.7704 0.1776; 0.3327 0.6667 0.4346; 0.5355 0.8962 0.4276; 0.3357 0.5011 0.6872; 0.4645 0.7704 0.6776; 0.3327 0.6667 0.9346; 0.5355 0.8962 0.9276; 0.6672 0.0000 0.1846; 0.8370 0.2410 0.1873; 0.6643 0.1655 0.4372; 0.8356 0.4100 0.4372; 0.6672 0.0000 0.6846; 0.8370 0.2410 0.6873; 0.6643 0.1655 0.9372; 0.8356 0.4099 0.9372; 0.6679 0.4630 0.1855; 0.8641 0.7687 0.1853; 0.6730 0.6603 0.4906; 0.8356 0.9191 0.4358; 0.6679 0.4630 0.6855; 0.8641 0.7687 0.6853; 0.6730 0.6603 0.9906; 0.8356 0.9191 0.9358"}}, "run_times": ["one phase's search with PET-MAD, and its r²SCAN+rVV10 relaxations in our DFT code, 2 runs (96 atoms): 150 to 235 s each on 8 vCPUs (Intel Xeon).", "r²SCAN+rVV10 relaxations and responses to fields and strains, for 1 phase, in our DFT code (96 atoms): 567 s on 16 vCPUs (AMD EPYC).", "the phases relaxed again in r²SCAN, in our DFT code, with steps from PET-MAD (96 atoms): 41 s on 8 vCPUs (AMD EPYC 9755).", "r²SCAN relaxations and responses to fields and strains, for 1 phase, in our DFT code (96 atoms): 1,284 s on 16 vCPUs (Intel Xeon).", "the phases relaxed again in PBEsol, in our DFT code, with steps from PET-MAD (96 atoms): 29 s on 8 vCPUs (AMD EPYC).", "PBEsol relaxations and responses to fields and strains, for 1 phase, in our DFT code (96 atoms): 692 s on 16 vCPUs (AMD EPYC 9755).", "the phases relaxed again in LDA, in our DFT code, with steps from PET-MAD (96 atoms): 48 s on 8 vCPUs (AMD EPYC).", "LDA relaxations and responses to fields and strains, for 1 phase, in our DFT code (96 atoms): 848 s on 16 vCPUs (Intel Xeon).", "HSE06 relaxations and responses to fields and strains, for 1 phase, in our DFT code (96 atoms): 8,054 s on 16 vCPUs (AMD EPYC 9755)."]}